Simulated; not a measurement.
{"formula": "PdAg2S", "space_group": "Cmcm", "property": "surface energy and work function", "of": {"face": "(0 0 1)", "termination": "half a plane of Pd, with Ag2S at 1.49 Å beneath it as cut"}, "method": {"name": "r²SCAN on a slab", "program": "dft", "known_error": "In our r²SCAN tests, work functions were 0.2 eV too low on average and up to 0.7 (37 faces of 16 crystals), and five elements' mean surface energies within 21% of measurement; compounds' are untested."}, "notes": ["The surface stress is rough: in our test on one face of a metal, it went from 0.8 to 1.9 N/m with the mesh and the thickness.", "The cut leaves half of one plane on each side, and a face that ends in a whole plane can have very different values.", "The cut breaks 17.1 Pd–Ag (2.87 to 3.06 Å), 8.6 Ag–Ag (3.25 Å), 4.3 Pd–Pd (2.97 Å) and 4.3 Pd–S (2.31 Å) bonds per nm², besides 17.1 Ag–S (3.35 Å) contacts, for the two new faces together.", "The slab is bare and stoichiometric. A learned potential (PET-OMat) chose its cut and starting positions, from which r²SCAN relaxed it. A reconstruction may have been missed, and no other thickness was tried.", "The remaining notes are on the crystal's structure and ground state.", "r²SCAN puts Cu's and Ag's filled d levels too high, so such a compound's gap is typically 0.6 to 1.1 eV too narrow, and can close."], "values": {"surface_energy_J_per_m2": 0.84, "work_function_eV": 4.45, "tensile_surface_stress_averaged_over_directions_N_per_m": 1.1, "outer_atoms_move_out_from_slab_middle_A": {"Pd": -0.35}}, "structure": {"cell": {"a": 8.034, "b": 5.817, "c": 5.949}, "sites": [["Pd", "4a", 0, 0, 0], ["Ag", "8g", 0.1917, 0.3285, 0.25], ["S", "4c", 0, 0.6951, 0.25]], "relaxed_in": "r²SCAN", "starting_structure": "a calculated one from the Open Quantum Materials Database", "slab": {"atoms": 48, "thickness_A": 17.8, "surface_cell": {"a": 4.96, "b": 9.61, "gamma": 101.2}}}, "ground_state": {"method": "r²SCAN", "program": "dft", "energy_above_hull_meV_per_atom": 38, "magnetic_order": "none"}, "notes_on_the_results": {"notes": ["Another cut of this face gives 0.85 J/m², as the mean of its two sides."]}, "run_times": {"this_property": ["The learned potential PET-OMat, first guess at the structure, which DFT may not use (8 atoms): 12 s on 4 vCPUs (Intel Xeon).", "The learned potential PET-OMat, screening and relaxations of candidate slabs, 3 runs (at most 112 atoms): from 41 s (1 face) to 4.7 min (15 faces) on 16 vCPUs (Intel Xeon), summing to 6.2 min.", "r²SCAN relaxation in a fixed cell, 4 runs (cell with vacuum): from 29 s (24 atoms, 49 k-points, 4 steps) to 3.0 min (48 atoms, 32 k-points, 10 steps) on 16 vCPUs (AMD EPYC), summing to 5.0 min.", "r²SCAN single point, 8 runs: from 14 s (8 atoms, 11×11×11 k-mesh) to 2.0 min (48 atoms, 66 k-points, cell with vacuum) on 16 vCPUs (AMD EPYC), summing to 5.8 min.", "Together these used 4.5 vCPU-hours.", "These runs were for 4 cuts of its faces together."]}}